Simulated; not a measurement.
{"formula": "BaCaMg2Sn2", "space_group": "P-3m1", "property": "band gap", "method": {"name": "HSE06, without phonons or spin–orbit coupling, but for the values that name the coupling", "program": "dft", "known_error": "In our tests HSE06 closed several narrow gaps, of up to 0.3 eV, and an optical one of 0.75 eV. A zero can also be false where the real crystal has a lower symmetry."}, "values": {"band_gap_eV": 0.0, "band_gap_with_spin_orbit_eV": 0.0}, "structure": {"cell": {"a": 4.988, "c": 8.431}, "sites": [["Ba", "1a", 0, 0, 0], ["Ca", "1b", 0, 0, 0.5], ["Mg", "2d", "1/3", "2/3", 0.3276], ["Sn", "2d", "1/3", "2/3", 0.7213]], "relaxed_in": "r²SCAN", "starting_structure": "a calculated one from the Alexandria database"}, "ground_state": {"method": "r²SCAN", "program": "dft", "energy_above_hull_meV_per_atom": 36, "band_gap_eV": 0.0, "band_gap_with_spin_orbit_eV": 0.0, "magnetic_order": "none"}, "notes_on_the_results": {"notes": ["The valence and conduction bands overlap, by at least 0.67 eV.", "When HSE06 is made self-consistent with spin–orbit coupling, any gap is still under 0.05 eV."]}, "run_times": {"this_property": ["HSE06 single point (6 atoms, 144 k-points): 15 s on 16 vCPUs (AMD EPYC).", "HSE06+SOC single point (6 atoms, 144 k-points): 1.8 min on 16 vCPUs (AMD EPYC).", "Together these used 32 vCPU-minutes."]}}